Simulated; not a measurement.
{"formula": "Ti2Fe2Ir2InGa", "space_group": "P-4m2", "property": "optical response and colour of a metal", "method": {"name": "r²SCAN", "program": "dft", "known_error": "In our tests on 21 metals, its reflectance near 633 nm missed the measured one by 4 percentage points in the median, but by 19 to 28 in copper, TiN and AuAl₂, and in an earlier test by 38 in VN."}, "notes": ["The spectrum is that of independent particles, without local fields or spin–orbit coupling. The free electrons' damping isn't calculated, but taken as 0.1 eV. The transitions between bands are smeared by 0.1 eV, and their lifetimes, which would smooth peaks and dips, are left out.", "A reflectance is a flat surface's at normal incidence, and the colour is that of its mirror reflection in daylight. They and ε are means over polarisations. The film is free-standing and has that mean ε, and the sunlight is AM1.5G. The sphere is far smaller than the wavelength, and a value for a range is a mean over photon energy. The dip is the lowest clear local minimum from 390 to 750 nm, and its place is only rough.", "These are the figures of the magnetic order that is given, and can change much with that order. The plasma energy and colour can be far off if the moments are false.", "The lowest plasmon is taken as the first energy at which ε₁ rises through zero with an ε₂ under 2, or under 5 if that zero is sharp. The strongest peak of energy loss can lie far higher. Over 8 eV ε₁ often grazes zero, so the plasmon can be many eV wide, and another zero could have counted. Its energy hasn't been tested against measurement.", "The remaining notes are on the crystal's structure and ground state.", "r²SCAN puts the magnetic metals Cr, Fe and Co too low in energy beside many of their compounds, so one that has been made can seem unstable, most of all where that element is among its competing phases.", "r²SCAN can give a metal moments that are too large, or that the real one lacks, and can choose the wrong order."], "values": {"unscreened_plasma_energy_of_free_electrons_eV": 2.81, "least_unscreened_plasma_energy_over_polarisations_eV": 2.69, "polarisation_of_plasmon_and_onset": "along c", "lowest_plasmon_eV": 15.77, "interband_onset_eV": null, "reflectance_percent": {"450 nm": 51, "550 nm": 46, "633 nm": 49, "650 nm": 49}, "permittivity_at_633_nm": {"ε1": 7.1, "ε2": 19}, "dip_in_reflectance": {"wavelength_nm": 530, "reflectance_percent": 46}, "interband_ε2": {"0.5 eV": 54, "0.75 eV": 41, "1 eV": 31, "1.25 eV": 28, "1.5 eV": 22, "2 eV": 19, "3 eV": 21, "5 eV": 12}, "colour_CIELAB": {"L*": 74, "a*": 3, "b*": -4, "C*": 5}, "sunlight_absorbed_by_an_opaque_piece_percent": 47, "daylight_through_a_10_nm_film_percent": 24, "width_of_hyperbolic_range_eV": 0.0, "absorption_of_a_small_sphere_in_water_um2_per_um3": {"400 to 700 nm": 10, "700 to 1350 nm": 5.0}, "mean_interband_ε2_from_800_to_2500_nm": 34}, "structure": {"cell": {"a": 4.373, "c": 6.115}, "sites": [["Ti", "1a", 0, 0, 0], ["Ti", "1c", 0.5, 0.5, 0.5], ["Fe", "2g", 0, 0.5, 0.262], ["Ir", "2g", 0, 0.5, 0.7324], ["In", "1b", 0.5, 0.5, 0], ["Ga", "1d", 0, 0, 0.5]], "relaxed_in": "r²SCAN", "starting_structure": "a calculated one from the Open Quantum Materials Database"}, "ground_state": {"method": "r²SCAN", "program": "dft", "energy_above_hull_meV_per_atom": 97, "magnetic_order": "antiferromagnetic"}, "notes_on_the_results": {"notes": ["The free electrons' plasma energy is 2.81 eV (2.7 across c and 3.1 along c). The plasmon is given for light polarised along c, where the crystal conducts best. That polarisation's ε₁ first rises through zero at 0.36 eV, but with an ε₂ of 69 that is too damped to count as a plasmon. The lowest zero that is sharp, or has little loss, is the plasmon at 15.77 eV.", "Up to 8 eV, the mean ε₂ of the transitions between bands has local peaks of 54 at 0.5 eV and 23 at 2.8 eV. For light polarised along c, the ε₂ of the transitions between bands is already over 1 at 0.3 eV, the lowest energy that is looked at, so no onset is given. A clear window, in which it stays under 1 just above the plasmon, is looked for only where the plasmon lies under 5 eV.", "At 633 nm, depending on the polarisation, it reflects 50% across c and 46% along c, a contrast of 4 points.", "The absorption of a small sphere of it in water has no strong, clear peak between 0.5 and 5 eV, but rises to 46 μm² per μm³ by 5 eV. The sphere's plasmon needs ε₁ near −3.5 and a small ε₂.", "From 0.63 eV to 1.00 eV, ε₁ is negative for one polarisation and positive for another, and that is the widest of several such stretches. But to count as hyperbolic it has to be larger in size than ε₂ in both, and no such range is 0.05 eV wide. Within that stretch it comes nearest at 0.88 eV, where ε is 10 + 40i across c and −3.8 + 34i along c."]}, "run_times": {"this_property": ["r²SCAN single point with independent-particle optics (8 atoms, 720 k-points, 180-point k-mesh for the optics, 126 bands, k·p interpolation between the k-points, spin-polarised): 59 s on 16 vCPUs (AMD EPYC)."]}}